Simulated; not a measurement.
{"formula": "Y3In4", "space_group": "Immm", "property": "electric field gradients and quadrupole couplings", "method": {"name": "r²SCAN", "program": "dft", "known_error": "In our tests on 74 crystals, none a known magnet or with a U, 83 quadrupole couplings lay typically 10% from the measured ones, but small ones can be far off, and in four salts with nearly degenerate d orbitals Fe's Mössbauer splittings were mostly 1.6 to 3 times too large."}, "notes": ["The gradients are for atoms at rest. Vzz is the tensor's principal value of largest size. A coupling is the size of eQVzz/h, for the isotope's tabulated quadrupole moment Q (Stone, IAEA, INDC(NDS)-0833, 2021). A site's number counts its element's sites in the structure's order.", "Spin–orbit coupling is left out, which can move the gradients at and beside In. In our tests it moved some heavy elements' by next to nothing, and Bi's in Bi₂Se₃ by over half.", "The gradients are those of the magnetic state, whose order, uneven filling of the orbitals or slight distortion can give a site a gradient or an asymmetry that the structure's symmetry forbids. Where it makes a site's atoms differ, the largest is given. An NQR line leaves out the hyperfine field of that order, which would split it.", "The remaining notes are on the crystal's structure and ground state.", "r²SCAN can give a metal moments that are too large, or that the real one lacks, and can choose the wrong order."], "caution": "Some of these results are doubtful; see the notes after them.", "structure": {"cell": {"a": 3.766, "b": 4.745, "c": 20.76}, "sites": [["Y", "2a", 0, 0, 0], ["Y", "4j", 0.5, 0, 0.3029], ["In", "4i", 0, 0, 0.4323], ["In", "4j", 0.5, 0, 0.1473]], "relaxed_in": "r²SCAN", "starting_structure": "a calculated one from the Alexandria database"}, "values": {"sites": {"Y1": {"Vzz_1e21_V_per_m2": -4.09, "asymmetry": 0.52}, "Y2": {"Vzz_1e21_V_per_m2": -2.9, "asymmetry": 0.34}, "In1": {"Vzz_1e21_V_per_m2": 5.08, "asymmetry": 0.14, "Vzz_axis": "along a", "isotope": "115In", "quadrupole_coupling_size_MHz": 94.9, "highest_NQR_line_MHz": 15.8}, "In2": {"Vzz_1e21_V_per_m2": 7.22, "asymmetry": 0.08, "Vzz_axis": "along a", "isotope": "115In", "quadrupole_coupling_size_MHz": 135, "highest_NQR_line_MHz": 22.4}}}, "ground_state": {"method": "r²SCAN", "program": "dft", "energy_above_hull_meV_per_atom": 48, "magnetic_order": "ferromagnetic"}, "notes_on_the_results": {"notes": ["By Löwdin's projections, In1's p orbital along the axis of Vzz holds 0.77 electrons, and the two across it 0.77 each on average; In2's p orbital along the axis of Vzz holds 0.75 electrons, and the two across it 0.82 each on average. These counts move charge from anions to cations, so they compare only between sites with like neighbours, and to about 0.03 electron. In our tests an imbalance of under 0.2 electron followed the gradient poorly.", "At Y1 and Y2, a coarser mesh of k-points may change the gradient by up to a quarter, or by 0.04 × 10²¹ V/m² where it is small.", "The remaining notes are on the crystal's structure and ground state.", "Another structure of this formula, one from Alexandria in space group R-3, lies 11 meV per atom below the crystal."]}, "run_times": {"this_property": ["r²SCAN single point with electric field gradients, 2 runs (7 atoms, spin-polarised): 36 s (1,280 k-points) and 93 s (2,160 k-points) on 16 vCPUs.", "r²SCAN single point (7 atoms, 512 k-points, spin-polarised): 34 s on 16 vCPUs (Intel Xeon).", "Together these used 43 vCPU-minutes."]}}